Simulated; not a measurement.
{"formula": "Ni5Pt6", "space_group": "P1", "property": "surface energy and work function", "of": {"face": "(1 2 -2)", "terminations": ["Ni5Pt6, with Ni5Pt6 at 2.18 Å beneath it as cut", "Ni5Pt6, with Ni5Pt6 at 2.18 Å beneath it as cut"]}, "method": {"name": "r²SCAN on a slab", "program": "dft", "known_error": "In our r²SCAN tests on four faces of Fe and Ni, work functions were 0.25 to 1.0 eV too low, and Fe's mean surface energy matched measurement; other magnets' are untested."}, "notes": ["The slab was started in the crystal's magnetic order, and no other was tried at the face.", "The surface stress is rough: in our test on one face of a metal, it went from 0.8 to 1.9 N/m with the mesh and the thickness.", "The moments are sizes, for each element's outermost atoms, however deep those lie. Each is within a sphere whose radius is about 0.4 of its atom's shortest bond, so a change in that bond at the face changes the value by that alone.", "The slab's two sides end in the same planes, but their atoms may lie differently, so its energy and stress are their means, and any pair of numbers has one for each.", "The slab is bare and stoichiometric. A learned potential (PET-OMat) chose its cut and starting positions, from which r²SCAN relaxed it, with its middle held. A reconstruction may have been missed, and no other thickness was tried.", "The values leave out spin–orbit coupling.", "The remaining notes are on the crystal's structure and ground state.", "r²SCAN can give a metal moments that are too large, or that the real one lacks, and can choose the wrong order."], "structure": {"cell": {"a": 4.587, "b": 5.988, "c": 6.02, "alpha": 107.52, "beta": 104.83, "gamma": 97.57}, "sites": [["Ni", "1a", 0, 0, 0], ["Ni", "1a", 0.0936, 0.8238, 0.3613], ["Ni", "1a", 0.3593, 0.2673, 0.4498], ["Ni", "1a", 0.7317, 0.5494, 0.9075], ["Ni", "1a", 0.9136, 0.1846, 0.6322], ["Pt", "1a", 0.1878, 0.6267, 0.7243], ["Pt", "1a", 0.2649, 0.4516, 0.0836], ["Pt", "1a", 0.4604, 0.099, 0.8083], ["Pt", "1a", 0.5435, 0.9146, 0.1849], ["Pt", "1a", 0.6535, 0.74, 0.5504], ["Pt", "1a", 0.8241, 0.3625, 0.2752]], "relaxed_in": "r²SCAN", "starting_structure": "a calculated one from the Alexandria database", "slab": {"atoms": 55, "thickness_A": 10.9, "surface_cell": {"a": 7.1, "b": 9.6, "gamma": 86.6}}}, "values": {"mean_surface_energy_J_per_m2": 1.72, "work_function_eV": [5.18, 5.21], "mean_tensile_surface_stress_averaged_over_directions_N_per_m": 3.3, "outer_atoms_move_out_from_slab_middle_A": [{"Pt": 0.0, "Ni": -0.06}, {"Pt": {"least": -0.05, "greatest": 0.06}, "Ni": -0.05}], "moment_within_spheres_of_topmost_atoms_μB": [{"Pt": 0.3, "Ni": 1.09}, {"Pt": 0.27, "Ni": 1.1}], "their_moment_within_spheres_in_the_crystal_μB": [{"Pt": 0.35, "Ni": 1.0}, {"Pt": 0.34, "Ni": 1.0}]}, "ground_state": {"method": "r²SCAN", "program": "dft", "energy_above_hull_meV_per_atom": 48, "magnetic_order": "ferromagnetic"}, "notes_on_the_results": {"notes": ["The cut breaks 29.4 Ni–Pt (2.60 to 2.78 Å), 11.8 Pt–Pt (2.64 to 2.77 Å) and 7.4 Ni–Ni (2.60 to 2.72 Å) bonds per nm², for the two new faces together."]}, "run_times": {"this_property": ["The learned potential PET-OMat, first guess at the structure, which DFT may not use (11 atoms): 11 s on 4 vCPUs (AMD EPYC).", "The learned potential PET-OMat, screening and relaxations of candidate slabs, 3 runs (at most 96 atoms): from 22 s (1 face) to 2.5 min (20 faces) on 16 vCPUs, summing to 3.4 min.", "r²SCAN relaxation in a fixed cell, 3 runs (55 atoms, 24 k-points, spin-polarised, cell with vacuum): from 6.8 min (4 steps) to 8.4 min (5 steps) on 16 vCPUs (AMD EPYC), summing to 22 min.", "r²SCAN single point, 6 runs (spin-polarised): from 2.8 min (11 atoms, 1,440 k-points) to 16 min (55 atoms, 48 k-points, cell with vacuum) on 16 vCPUs, summing to 45 min.", "Together these used 19 vCPU-hours.", "These runs were for 3 cuts of its faces together."]}}